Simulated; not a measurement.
{"formula": "Zn2InTaN4", "space_group": "Pmn2_1", "property": "lattice thermal conductivity", "of": {"temperature_K": 600}, "method": {"name": "the phonons' Boltzmann equation with three-phonon, four-phonon and isotope scattering, and wave-like tunnelling between branches, on forces from r²SCAN", "program": "The DFT code, phono3py 4.13 and FourPhonon 1.3, with our own scripts for the force constants", "known_error": "In our test of r²SCAN near 300 K on 44 crystals that are bonded in three dimensions, it lay typically 13% above single crystals' measured values and 50% above polycrystals', and one in ten was off by a factor of 2."}, "notes": ["The conductivity is a mean over directions, for the perfect lattice as it is at 0 K, whether or not that survives to this temperature.", "The force constants were fitted to the forces in 86 randomly displaced supercells, with Born charges found by perturbation theory with r²SCAN.", "The strongest bonds set the cubic forces' share, which says little of a loosely held atom.", "The carriers' medians are weighted by the heat that each mode carries, and that of the free path needn't be the product of the other two. These medians follow whichever modes still carry the heat, so more scattering can raise them.", "Branches are counted from the lowest at each wavevector.", "The phonons' mesh has 441 wavevectors, and a listed mode's share of the heat is that of all its equivalent wavevectors together. The modes nearest Γ also stand for the longer waves that the mesh misses, so their shares, and those of the lowest frequencies, depend on the mesh.", "Tunnelling between branches is in the conductivity, and is left out of the shares of the heat and of the medians.", "The crystal is taken as perfectly ordered, and any mixing of its elements on one kind of site, as in a solid solution, would usually lower the conductivity, and greatly if their masses differ widely.", "Wavevectors q are in the reciprocal axes of the conventional cell.", "The values leave out spin–orbit coupling.", "The remaining notes are on the crystal's structure and ground state.", "The gap in r²SCAN is typically 20 to 30% too narrow, by our tests."], "values": {"conductivity_W_per_m_K": 14, "conductivity_by_axis_W_per_m_K": {"a": 16, "b": 12, "c": 15}, "isotopically_pure_conductivity_W_per_m_K": 15, "conductivity_in_100_nm_grains_W_per_m_K": 7.9, "conductivity_by_axis_within_one_100_nm_grain_W_per_m_K": {"a": 8.8, "b": 6.5, "c": 8.6}, "frequency_below_which_heat_is_carried_in_100_nm_grains_cm-1": {"50%": 84, "90%": 164}, "percent_of_heat_by_the_lowest_three_branches_in_100_nm_grains": 53, "lattice_thermal_diffusivity_mm2_per_s": 5.0, "isochoric_heat_capacity_MJ_per_m3_K": 2.89, "heat_carriers": {"median_free_path_nm": 73, "median_speed_km_per_s": 2.6, "median_lifetime_ps": 25, "percent_of_heat_capacity_that_carries_half_the_heat": 1.1}, "frequency_below_which_heat_is_carried_cm-1": {"50%": 60, "90%": 150}, "percent_of_heat_by_frequency_cm-1": {"0 to 20": 7, "20 to 40": 16, "40 to 60": 27, "60 to 80": 16, "80 to 100": 10, "100 to 120": 5, "120 to 140": 6, "140 to 160": 7, "160 to 180": 3, "over 180": 3}, "percent_of_heat_by_branch": {"1": 25, "2": 26, "3": 20, "4": 3, "5": 3, "6": 2, "7 to 48": 21}, "modes_that_carry_the_most_heat": [{"branch": 3, "at": "q = (1/7, 0, 0)", "equivalent_wavevectors": 2, "frequency_cm-1": 41, "speed_km_per_s": 5.7, "lifetime_ps": 81, "percent_of_heat": 2.8}, {"branch": 3, "at": "q = (1/7, 1/7, 1/9)", "equivalent_wavevectors": 8, "frequency_cm-1": 70, "speed_km_per_s": 5.1, "lifetime_ps": 25, "percent_of_heat": 2.4}, {"branch": 3, "at": "q = (0, 1/7, 0)", "equivalent_wavevectors": 2, "frequency_cm-1": 45, "speed_km_per_s": 5.2, "lifetime_ps": 59, "percent_of_heat": 2.2}, {"branch": 3, "at": "q = (1/7, 0, 1/9)", "equivalent_wavevectors": 4, "frequency_cm-1": 54, "speed_km_per_s": 5.4, "lifetime_ps": 39, "percent_of_heat": 2.2}, {"branch": 2, "at": "q = (1/7, 1/7, 1/9)", "equivalent_wavevectors": 8, "frequency_cm-1": 35, "speed_km_per_s": 2.8, "lifetime_ps": 78, "percent_of_heat": 2.1}, {"branch": 3, "at": "q = (1/7, 1/7, 0)", "equivalent_wavevectors": 4, "frequency_cm-1": 60, "speed_km_per_s": 5.3, "lifetime_ps": 32, "percent_of_heat": 1.9}, {"branch": 3, "at": "q = (0, 1/7, 1/9)", "equivalent_wavevectors": 4, "frequency_cm-1": 57, "speed_km_per_s": 5.1, "lifetime_ps": 35, "percent_of_heat": 1.9}, {"branch": 2, "at": "q = (0, 0, 1/9)", "equivalent_wavevectors": 2, "frequency_cm-1": 18, "speed_km_per_s": 2.7, "lifetime_ps": 250, "percent_of_heat": 1.8}], "heat_capacity_weighted_anharmonic_linewidth_percent_of_frequency": 1.4, "cubic_forces_at_classical_thermal_displacements_percent_of_harmonic": 23, "four_phonon_percent_of_heat_carrying_phonons_scattering": 14, "tunnelling_percent_of_conductivity": 2}, "structure": {"cell": {"a": 6.777, "b": 5.769, "c": 5.419}, "sites": [["Zn", "4b", 0.249, 0.1678, 0], ["In", "2a", 0, 0.3282, 0.4992], ["Ta", "2a", 0, 0.6768, 0.0015], ["N", "2a", 0, 0.3522, 0.8986], ["N", "2a", 0, 0.6815, 0.3596], ["N", "4b", 0.2342, 0.8355, 0.8777]], "relaxed_in": "r²SCAN", "starting_structure": "a calculated one from the Alexandria database"}, "ground_state": {"method": "r²SCAN", "program": "dft", "energy_above_hull_meV_per_atom": 0, "magnetic_order": "none"}, "notes_on_the_results": {"notes": ["The conductivity would be 18% higher without four-phonon scattering, and 1% lower in the relaxation-time approximation.", "Our own correction for the longest sound waves, which phono3py's mesh samples poorly, gives 13% of the conductivity.", "The grains' walls are taken to scatter every phonon. The conductivity in grains includes 0.28 W/(m K) of tunnelling, which was calculated again with the walls' scattering added to the modes' widths. The values by axis within one grain include tunnelling.", "By the fitted force constants, the lowest optical mode at Γ is 86 cm⁻¹, moving the atoms mostly along a, with 50% of its kinetic energy on In and 41% on Ta; and the lowest mode of the waves that double the cell, at q = (0, 1/2, 0), is 65 cm⁻¹, moving the atoms mostly along c, with 39% of its kinetic energy on Ta, 35% on In and 17% on Zn. A mode can be low because its atoms are heavy, so these shares needn't show which atom is held most loosely.", "A separate calculation of its harmonic spectrum, by frozen waves, found no imaginary mode at its own wavevectors."]}, "run_times": {"this_property": ["Drawing of randomly displaced supercells: 2 s on 4 vCPUs (AMD EPYC).", "r²SCAN single point, 60 runs: from 6 s (80 atoms, 4 k-points) to 22 s (80 atoms, 2×2×2 k-mesh) on 16 vCPUs (AMD EPYC), summing to 12 min.", "r²SCAN single point, 30 runs: from 16 s (48 atoms, 6 k-points) to 31 s (48 atoms, 2×2×2 k-mesh) on 4 vCPUs (AMD EPYC), summing to 12 min.", "r²SCAN DFPT permittivity and Born charges with their ground state (16 atoms, 72 k-points, further k-points of its own for the field's response): 25 s on 16 vCPUs (AMD EPYC).", "phono3py and FourPhonon, phonon Boltzmann transport with three-phonon scattering and randomly sampled four-phonon processes, after a fit of force constants to given forces (16 atoms, 441 three-phonon q-points): 3.1 min on 16 vCPUs (AMD EPYC).", "Together these used 5.0 vCPU-hours."]}}